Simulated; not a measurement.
{"formula": "Cs2Ag2ZrSe4", "space_group": "C222", "property": "relaxed structure and formation energy", "method": {"name": "r²SCAN+rVV10", "program": "dft"}, "notes": ["A learned potential took the relaxation's first steps, and DFT finished it. No distortion of lower symmetry was looked for, except any that an order of spins or orbitals brings, so the crystal may be unstable against one.", "The hull is built from a list of measured and predicted phases of these elements, in the same method. Most of those were relaxed by a learned potential and then loosely by DFT, which in a few left the potential's cell as it was.", "In our tests the cohesive energies of 22 transition metals missed by 0.4 eV per atom on average, and a compound carries its elements' errors in proportion.", "A label such as Ag1 counts that element's sites, in the structure's order.", "The formation energy is relative to bcc Cs, fcc Ag, ω-Zr (lower in r²SCAN+rVV10 than its usual form) and trigonal Se.", "Our list of phases has no other structure of this formula, so none was compared.", "r²SCAN+rVV10 puts Cu's and Ag's filled d levels too high, so such a compound's gap is typically 0.6 to 1.1 eV too narrow, and can close."], "values": {"formation_energy_eV_per_atom": -1.165, "energy_above_hull_meV_per_atom": 0, "cohesive_energy_eV_per_atom": 3.91, "band_gap_eV": 2.22, "gap_is_direct": false, "least_direct_gap_eV": 2.56, "density_g_per_cm3": 5.26, "volume_Å3_per_atom": 31.18, "magnetic_order": "none", "dimensions_of_bonding": 3, "is_polar": false, "nearest_neighbours_Å": {"Zr–Se": 2.55, "Ag–Se": 2.67, "Cs–Se": 3.68}, "neighbours": {"Cs": "8 Se at 3.68 to 3.85 Å [CsSe₈ cube]", "Ag1": "4 Se at 2.67 Å and 2 Zr at 3.13 Å [AgSe₄ tetrahedron, angles 103 to 114°]", "Ag2": "4 Se at 2.68 Å and 2 Zr at 3.13 Å [AgSe₄ tetrahedron, angles 103 to 114°]", "Zr": "4 Se at 2.55 Å and 4 Ag at 3.13 Å [ZrSe₄ tetrahedron]", "Se": "1 Zr at 2.55 Å, 2 Ag at 2.67 and 2.68 Å and 4 Cs at 3.68 to 3.85 Å"}, "lowest_mixture_of_other_formulas": [{"formula": "CsAg3Se2", "space_group": "C2/m", "share_of_atoms": 0.333, "formation_energy_eV_per_atom": -0.534, "structure_is_from": "the Materials Project"}, {"formula": "Cs2ZrSe3", "space_group": "Cmcm", "share_of_atoms": 0.333, "formation_energy_eV_per_atom": -1.641, "structure_is_from": "the Materials Project"}, {"formula": "CsAgZrSe3", "space_group": "P2_1/m", "share_of_atoms": 0.333, "formation_energy_eV_per_atom": -1.294, "structure_is_from": "OQMD"}], "energy_above_that_mixture_meV_per_atom": -9}, "structure": {"cell": {"a": 6.268, "b": 14.301, "c": 6.261}, "sites": [["Cs", "4k", 0.25, 0.25, 0.2692], ["Ag", "2a", 0, 0, 0], ["Ag", "2c", 0.5, 0, 0.5], ["Zr", "2b", 0, 0.5, 0], ["Se", "8l", 0.2336, 0.3952, 0.768]], "relaxed_in": "r²SCAN+rVV10", "before_relaxation": {"source": "a calculated one, made by putting other elements into a structure from the Materials Project or the Crystallography Open Database and relaxing it with the learned potential PET-OMat", "space_group": "C222", "cell": {"a": 6.363, "b": 14.838, "c": 6.357}, "sites": [["Cs", "4k", 0.25, 0.25, 0.2635], ["Ag", "2a", 0, 0, 0], ["Ag", "2c", 0.5, 0, 0.5], ["Zr", "2b", 0, 0.5, 0], ["Se", "8l", 0.2299, 0.3976, 0.7712]]}}, "notes_on_the_results": {"notes": ["Through its 4 Se, each Ag shares edges with 2 Zr, and corners with 4 Ag (Ag–Se–Ag 112°). Through its 4 Se, Zr shares edges with 4 Ag. That count leaves out Cs.", "The relaxed crystal is itself among the listed phases, one from OQMD.", "No moments survive from a start with parallel spins.", "The band gap is indirect, from the zone-boundary point k = (0.5, 0.5, 0.5) to the zone-boundary point k = (0, 1, 0). The least direct gap lies at the zone-boundary point k = (0, 0, 0.5). Here k is in the reciprocal axes of the conventional cell."], "on_the_method": {"known_error": "On compounds with a large volume per atom in our tests, it missed measured formation enthalpies by 0.06 eV per atom and volumes by 1.7% on average. Its competing phases and elements may have used any of our builds. Put on one zero, their energies agreed within 0.13 meV per atom in nine of ten, but about one magnetic run in fifty ended in another state."}}, "run_times": {"relaxation_and_ground_state": ["r²SCAN+rVV10 single point, 2 runs (9 atoms): 25 s (36 k-points, spin-polarised) and 51 s (144 k-points) on 4 vCPUs (Intel Xeon).", "r²SCAN+rVV10 relaxation (9 atoms, 36 k-points, 5 steps): 35 s on 4 vCPUs (Intel Xeon).", "r²SCAN+rVV10 single point with band energies (9 atoms, 36 k-points, bands at 63 k-points): 11 s on 16 vCPUs (AMD EPYC).", "r²SCAN+rVV10 single point with band energies (9 atoms, 36 k-points, bands at 30 k-points): 32 s on 4 vCPUs (Intel Xeon).", "Together these used 12 vCPU-minutes."]}}